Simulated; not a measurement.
{"material": "amorphous Al₂SiO₅", "defect": "interstitial O", "method": "These results are calculated by density functional theory, in the hybrid HSE06 unless a key names another functional. The film is modelled by 6 periodic cells, with no surface, which were chosen from 8 for a low energy, a wide gap and few dangling bonds. First the learned potential PET-MAD-S 1.6 quenched them from the melt at about 70 K/ps, with springs to keep hot anions from pairing. r²SCAN then aged each by keeping whichever of over 100 local disturbances lowered it, and r²SCAN+rVV10 relaxed it to zero stress. Plain r²SCAN then relaxed its atoms once more. Each site is a random hollow of a cell. The film only relaxes about the defect, and isn't melted or annealed with it. The search can move the defect by a bond or more, and to another place at each charge. Our plane-wave PAW DFT code relaxed each charge at fixed volume and spin, first in r²SCAN (500 eV) from distorted starts and from the neighbouring charges' structures, and then in HSE06 (450 eV) from the best of those, at the k-point (¼, ¼, ¼), with Γ too for the band edges. Spin–orbit coupling and zero-point motion are left out. Charged cells have Kumagai and Oba's correction, and vertical levels that of Gake et al., both in our own code, with the film's dielectric constants from perturbation theory in r²SCAN, at Γ in one to three of its cells.", "known_error": "In our tests, mostly on vacancies, H and main-group guests in oxides and nitrides, a site's thermodynamic level in HSE06 moved by 0.05 eV in VASP at the same structures (root mean square), by 0.2 in a cell four times as large, and by 0.2 with 60% more starts, which moved a mean of six sites by 0.1. Most hardly moved, and a few by 1 eV or more. Those starts moved HSE06's vertical levels by 0.4 eV, and formation energies in both HSE06 and r²SCAN by 0.2, apart from two sites in Si₃N₄. Where we compared them, HSE06's gaps of such cells lay from about 1.5 eV under measured ones (SiO₂ and AlN) to about 1 over (Nb₂O₅), so whether a level near an edge is in a real film's gap isn't settled.", "check_against_measurements": "In HSE06, eleven vertical levels in amorphous oxides were 0.9 eV from measured absorption, photoemission and detrapping energies (root mean square), which misses our bar of 0.6, though an absorption also has the attraction that these leave out. The error in a change was 1.2 eV, against 2.1 for predicting none. HSE06's thermodynamic levels in two silicate glasses failed against redox potentials in melts: under 80% of pairs were in order, and changes were worse than predicting none. A melt compensates each charge and these cells don't, and the errors follow the defect's charge, by about 1 eV for each unit.", "warnings": ["Some of these results are doubtful; see the notes after them."], "definitions": "A level is the Fermi level at which two relaxed charges are equal in energy, whatever barrier lies between them. A vertical level keeps the atoms of its first charge, and has no attraction between electron and hole. Each method's edges are its own highest filled and lowest empty levels of the same cell with nothing added. They can be tail states, and they and the film's own traps can lie on the miscoordinated atoms that a fast quench leaves. U is the level at which a charge gains an electron less that at which it loses one. It is given only at sites where every carrier is on or beside the defect, so its mean needn't be the difference of the mean levels. A carrier counts as spread if under about half of it lies in a sphere of 15 atoms' volume. So small a cell can't hold a shallow, hydrogen-like state. A state with no unpaired electron is spin-restricted. Each method has its own state of each charge, which is the lowest that it found, except that one with a spread carrier has to be 0.7 eV lower to count, and one with a carrier trapped elsewhere 0.5 eV. Charges that weren't tried can be lower, as the film itself can trap further carriers. A bond is any contact within 0.45 Å of the covalent radii's sum that no third atom bridges at over 80°. Formation energies have the Fermi level at the method's own valence edge, and exchange atoms with O₂ molecules. They leave out what the glass itself gained, where undoing the defect shows a gain. An atom's spin or share is that in its Voronoi cell.", "charges_tried": ["+1", "0", "−1", "−2"], "site": "4 of 6", "place_angstrom": [3.35, 8.49, 4.02], "the_host_cells_atoms_by_number_of_bonds_in_r2scan": {"Al": {"4": 18, "5": 10}, "O": {"2": 32, "3": 38}, "Si": {"4": 14}}, "structure_before_relaxing_made_from_the_r2scan_host": {"lattice_angstrom": [[10.926, -0.213, -0.21], [-0.213, 11.129, -0.059], [-0.21, -0.06, 11.373]], "positions_angstrom": {"Al1": [10.0, 1.47, 10.23], "Al2": [3.69, 10.87, 7.32], "Al3": [9.95, 1.62, 2.02], "Al4": [9.82, 5.96, 1.42], "Al5": [5.88, 5.99, 9.34], "Al6": [1.77, 3.12, 2.97], "Al7": [2.98, 7.51, 5.76], "Al8": [1.18, 3.18, 8.48], "Al9": [6.6, 6.09, 1.2], "Al10": [0.77, 9.32, 4.86], "Al11": [3.62, 2.87, 5.67], "Al12": [2.98, 0.71, 4.6], "Al13": [1.22, 1.07, 0.78], "Al14": [10.4, 7.32, 9.22], "Al15": [5.35, 3.77, 0.96], "Al16": [4.93, 5.33, 3.99], "Al17": [-0.33, 4.64, 10.4], "Al18": [6.81, 1.08, 1.18], "Al19": [8.68, 5.69, 7.91], "Al20": [7.74, 8.17, 2.34], "Al21": [1.74, 6.27, 3.67], "Al22": [2.37, 0.58, 9.77], "Al23": [8.44, 3.48, 0.31], "Al24": [7.26, 8.4, 8.08], "Al25": [7.61, 3.24, 8.7], "Al26": [5.52, 8.25, 11.41], "Al27": [3.51, 3.66, 9.93], "Al28": [5.66, 2.2, 3.63], "O29": [5.34, 9.38, 4.23], "O30": [8.39, 2.62, 10.13], "O31": [2.82, 9.08, 6.75], "O32": [9.15, 1.38, 6.06], "O33": [2.52, 2.31, 9.28], "O34": [1.54, 7.72, 4.74], "O35": [0.38, 2.98, 6.96], "O36": [2.25, 2.08, 1.72], "O37": [2.45, 2.41, 4.42], "O38": [8.39, 6.2, 6.28], "O39": [10.24, 5.56, 8.85], "O40": [7.21, 1.9, 4.26], "O41": [5.42, 5.12, 2.27], "O42": [2.62, 6.77, 0.73], "O43": [5.22, 10.34, 6.67], "O44": [9.47, 3.7, 5.05], "O45": [3.12, 6.6, 7.2], "O46": [8.81, 3.63, 7.47], "O47": [6.91, 8.36, 6.22], "O48": [1.99, 10.75, 8.23], "O49": [2.98, 0.13, 0.08], "O50": [5.92, 7.44, 8.49], "O51": [1.88, 10.49, 4.3], "O52": [1.28, 4.69, 0.01], "O53": [6.09, 6.08, 5.01], "O54": [2.08, 4.69, 8.91], "O55": [3.59, 1.15, 6.25], "O56": [0.25, 9.55, 6.5], "O57": [8.29, 6.78, 1.36], "O58": [5.67, 6.51, 10.99], "O59": [0.54, 6.9, 2.2], "O60": [9.47, 4.91, 2.76], "O61": [1.68, 9.13, 0.89], "O62": [0.85, 8.37, 8.78], "O63": [3.99, 8.98, 11.11], "O64": [0.04, 0.26, 2.01], "O65": [6.2, 10.88, 2.12], "O66": [6.89, 9.19, 10.92], "O67": [9.0, 0.02, 10.45], "O68": [-0.01, 2.99, 3.23], "O69": [3.73, 9.89, 2.17], "O70": [4.34, 0.44, 9.05], "O71": [3.47, 6.31, 4.38], "O72": [5.65, 2.29, 1.85], "O73": [9.34, 0.54, 3.49], "O74": [4.63, 0.71, 3.82], "O75": [8.29, 2.04, 1.42], "O76": [6.45, 0.58, 10.73], "O77": [9.64, 4.75, 0.12], "O78": [10.66, 2.08, 0.48], "O79": [7.29, 4.99, 8.88], "O80": [7.94, 7.64, 3.97], "O81": [6.95, 4.37, 0.49], "O82": [-0.22, 7.35, 11.19], "O83": [8.76, 7.52, 8.55], "O84": [-0.18, 3.1, 9.56], "O85": [0.68, 0.74, 10.4], "O86": [4.88, 2.62, 10.56], "O87": [8.56, 9.61, 1.85], "O88": [3.31, 4.0, 6.83], "O89": [7.45, 10.6, 5.13], "O90": [3.81, 4.4, 0.23], "O91": [4.84, 3.52, 4.49], "O92": [6.32, 2.11, 8.43], "O93": [10.36, 9.16, 3.6], "O94": [4.47, 4.92, 8.95], "O95": [2.35, 4.79, 2.47], "O96": [0.8, 5.05, 4.48], "O97": [7.27, 10.08, 8.53], "O98": [6.11, 7.85, 1.74], "Si99": [10.36, 4.15, 3.81], "Si100": [7.41, 10.44, 10.08], "Si101": [6.18, 9.73, 5.6], "Si102": [4.96, 10.42, 3.03], "Si103": [5.49, 1.43, 9.61], "Si104": [7.39, 6.96, 5.29], "Si105": [1.37, 9.35, 7.61], "Si106": [8.31, 0.87, 4.78], "Si107": [9.75, 2.86, 6.38], "Si108": [3.23, 5.19, 7.86], "Si109": [9.76, 10.24, 2.66], "Si110": [2.5, 5.15, 0.87], "Si111": [3.16, 9.81, 0.66], "Si112": [1.21, 7.61, 0.85], "O113": [3.35, 8.49, 4.02]}}, "gap_in_hse06_ev": 5.76, "gap_in_r2scan_ev": 4.61, "levels": [{"charges": "+1/0", "above_valence_edge_in_hse06_ev": 1.37, "below_conduction_edge_in_hse06_ev": 4.39, "above_valence_edge_in_r2scan_ev": 0.47}, {"charges": "0/−1", "above_valence_edge_in_hse06_ev": 2.39, "below_conduction_edge_in_hse06_ev": 3.37, "above_valence_edge_in_r2scan_ev": 1.25}, {"charges": "−1/−2", "above_valence_edge_in_hse06_ev": 2.5, "below_conduction_edge_in_hse06_ev": 3.26, "above_valence_edge_in_r2scan_ev": 1.72}], "vertical_levels": [{"from_charge": "+1", "to_charge": "0", "above_valence_edge_in_hse06_ev": 4.76, "below_conduction_edge_in_hse06_ev": 1.0}, {"from_charge": "−1", "to_charge": "−2", "above_valence_edge_in_hse06_ev": 4.72, "below_conduction_edge_in_hse06_ev": 1.04}, {"from_charge": "−2", "to_charge": "−1", "above_valence_edge_in_hse06_ev": 0.82, "below_conduction_edge_in_hse06_ev": 4.94}], "u_by_charge_in_hse06_ev": {"0": 1.02, "−1": 0.11}, "states_in_hse06": [{"charge": "+1", "unpaired_electrons": 1, "carriers": "on or beside the defect", "lowest_of_the_charges_tried_at_fermi_levels": "below 1.37 eV", "formation_energy_in_hse06_ev": -0.45, "formation_energy_in_r2scan_ev": 0.36, "correction_included_in_hse06_ev": 0.29, "bonds_of_the_added_O": "O at 1.33 Å", "O_atoms_that_moved_over_1.2_angstrom_and_may_have_moved_the_defect": 3, "new_bonds_between_anions": ["O34–O113 at 1.33 Å"], "atoms_with_most_spin": [{"atom": "O113", "spin": 0.72}, {"atom": "O34", "spin": 0.25, "from_the_added_atom_angstrom": 1.3, "bonds": "O at 1.33, Al at 1.85, Al at 1.97 Å"}], "other_minima": [{"uncorrected_energy_over_this_in_hse06_ev": 0.61, "unpaired_electrons": 1}], "unpaired_electrons_tried_in_either_method": [1, 3], "starts": {"HSE06": 2, "r²SCAN": 25}, "largest_force_ev_per_angstrom": 0.027, "relaxed_positions_of_atoms_that_moved_over_0.15_angstrom": {"Al2": [3.39, 10.99, 7.27], "Al4": [9.99, 5.9, 1.36], "Al6": [1.74, 2.97, 3.03], "Al7": [4.23, 8.22, 7.62], "Al8": [1.13, 3.18, 8.29], "Al9": [6.82, 6.03, 1.12], "Al10": [1.2, 9.3, 5.25], "Al11": [3.85, 3.05, 5.64], "Al12": [3.22, 0.8, 4.8], "Al14": [10.21, 7.4, 9.49], "Al15": [5.56, 3.76, 0.92], "Al16": [5.07, 5.28, 3.83], "Al17": [-0.11, 4.66, 10.27], "Al20": [7.93, 8.01, 2.44], "Al21": [1.8, 6.07, 3.55], "Al22": [2.32, 0.73, 9.77], "Al23": [8.69, 3.42, 0.33], "Al26": [5.67, 8.29, 11.55], "Al27": [3.36, 3.72, 10.14], "O31": [2.95, 9.27, 8.13], "O32": [8.97, 1.45, 6.16], "O33": [2.49, 2.47, 9.24], "O34": [1.96, 7.78, 4.51], "O35": [0.28, 2.85, 6.84], "O36": [2.24, 1.83, 1.88], "O39": [10.21, 5.68, 8.94], "O41": [5.81, 5.04, 2.23], "O43": [4.87, 9.73, 6.7], "O45": [3.34, 6.81, 7.34], "O48": [1.58, 11.11, 8.16], "O49": [3.07, 0.08, -0.05], "O50": [5.68, 7.54, 8.45], "O51": [2.42, 10.53, 5.51], "O52": [1.81, 4.59, -0.53], "O54": [1.74, 4.81, 8.23], "O55": [3.96, 1.39, 6.33], "O56": [0.61, 8.95, 6.8], "O57": [8.46, 6.7, 1.35], "O58": [5.83, 6.58, 10.97], "O59": [0.59, 6.95, 2.35], "O60": [9.56, 4.73, 2.6], "O62": [0.51, 8.79, 9.36], "O63": [4.09, 8.91, 11.24], "O67": [8.98, 0.06, 10.27], "O68": [-0.03, 2.84, 3.41], "O70": [4.22, 0.54, 8.97], "O71": [3.47, 5.76, 3.63], "O73": [9.31, 0.41, 3.67], "O77": [9.97, 4.66, 0.08], "O79": [7.14, 5.03, 8.82], "O80": [8.15, 7.55, 4.07], "O81": [7.16, 4.33, 0.35], "O82": [-0.29, 7.27, 11.42], "O83": [8.58, 7.5, 8.73], "O87": [8.92, 9.35, 2.15], "O88": [3.79, 4.32, 6.69], "O89": [7.18, 10.73, 5.43], "O90": [3.95, 4.4, 0.47], "O91": [5.01, 3.5, 4.38], "O93": [10.97, 9.58, 3.91], "O94": [4.17, 5.06, 9.15], "O95": [1.8, 4.56, 2.18], "O97": [7.09, 10.06, 8.49], "O98": [6.31, 7.79, 1.79], "Si101": [6.07, 9.61, 5.6], "Si105": [1.29, 9.46, 8.15], "Si108": [3.18, 5.3, 7.76], "Si109": [9.96, 10.24, 2.92], "O113": [3.15, 7.94, 5.07]}}, {"charge": "0", "unpaired_electrons": 0, "carriers": "on or beside the defect", "lowest_of_the_charges_tried_at_fermi_levels": "above 1.37 eV and below 2.39 eV", "formation_energy_in_hse06_ev": 0.92, "formation_energy_in_r2scan_ev": 0.83, "bonds_of_the_added_O": "O at 1.46, Al at 1.76 Å", "O_atoms_that_moved_over_1.2_angstrom_and_may_have_moved_the_defect": 1, "new_bonds_between_anions": ["O71–O113 at 1.46 Å"], "other_minima": [{"uncorrected_energy_over_this_in_hse06_ev": 0.49, "unpaired_electrons": 0}, {"uncorrected_energy_over_this_in_hse06_ev": 0.64, "unpaired_electrons": 0}, {"uncorrected_energy_over_this_in_hse06_ev": 1.19, "unpaired_electrons": 2}], "unpaired_electrons_tried_in_either_method": [0, 2], "starts": {"HSE06": 4, "r²SCAN": 32}, "largest_force_ev_per_angstrom": 0.024, "relaxed_positions_of_atoms_that_moved_over_0.15_angstrom": {"Al7": [2.93, 7.74, 6.03], "Al16": [5.11, 5.23, 3.93], "O29": [5.55, 9.47, 4.12], "O31": [2.73, 9.2, 7.03], "O34": [1.55, 7.67, 4.89], "O43": [5.09, 10.24, 6.58], "O45": [2.92, 6.64, 7.33], "O48": [1.83, 10.94, 8.25], "O51": [1.96, 10.42, 4.5], "O53": [6.3, 5.85, 4.96], "O62": [0.71, 8.56, 8.97], "O71": [3.55, 6.2, 4.13], "O82": [-0.27, 7.31, 11.33], "O88": [3.4, 4.12, 6.73], "O89": [7.49, 10.62, 5.34], "Si105": [1.23, 9.49, 7.77], "O113": [4.12, 7.38, 4.78]}}, {"charge": "−1", "unpaired_electrons": 1, "carriers": "on or beside the defect", "lowest_of_the_charges_tried_at_fermi_levels": "above 2.39 eV and below 2.50 eV", "formation_energy_in_hse06_ev": 3.3, "formation_energy_in_r2scan_ev": 2.09, "correction_included_in_hse06_ev": 0.22, "bonds_of_the_added_O": "Al at 1.75, Si at 1.76 Å", "O_atoms_that_moved_over_1.2_angstrom_and_may_have_moved_the_defect": 1, "atoms_with_most_spin": [{"atom": "O113", "spin": 0.66}, {"atom": "O43", "spin": 0.31, "from_the_added_atom_angstrom": 2.2, "bonds": "Si at 1.62, Al at 1.78 Å"}], "unpaired_electrons_tried_in_either_method": [1], "starts": {"HSE06": 1, "r²SCAN": 25}, "largest_force_ev_per_angstrom": 0.044, "relaxed_positions_of_atoms_that_moved_over_0.15_angstrom": {"Al7": [3.17, 7.63, 5.81], "Al18": [6.75, 1.21, 0.98], "O29": [5.85, 9.55, 3.82], "O31": [2.74, 9.15, 6.93], "O34": [1.69, 7.75, 4.77], "O43": [5.12, 10.28, 6.52], "O47": [7.1, 8.3, 6.18], "O48": [1.83, 10.89, 8.22], "O53": [6.2, 5.96, 5.03], "O62": [0.76, 8.5, 8.88], "O65": [6.05, 10.94, 1.71], "O76": [6.46, 0.62, 10.57], "O80": [8.01, 7.5, 3.95], "O89": [7.39, 10.57, 5.39], "Si101": [6.09, 9.5, 5.47], "Si102": [5.03, 10.47, 2.82], "Si106": [8.24, 0.77, 4.89], "O113": [4.73, 8.37, 5.53]}}, {"charge": "−2", "unpaired_electrons": 0, "lowest_of_the_charges_tried_at_fermi_levels": "above 2.50 eV", "formation_energy_in_hse06_ev": 5.81, "formation_energy_in_r2scan_ev": 3.8, "correction_included_in_hse06_ev": 0.87, "bonds_of_the_added_O": "Al at 1.67, Si at 1.68 Å", "O_atoms_that_moved_over_1.2_angstrom_and_may_have_moved_the_defect": 1, "other_minima": [{"uncorrected_energy_over_this_in_hse06_ev": 0.11, "unpaired_electrons": 0}], "unpaired_electrons_tried_in_either_method": [0], "starts": {"HSE06": 2, "r²SCAN": 13}, "largest_force_ev_per_angstrom": 0.037, "relaxed_positions_of_atoms_that_moved_over_0.15_angstrom": {"Al1": [9.95, 1.59, 10.43], "Al2": [3.96, 10.89, 7.19], "Al7": [3.42, 7.41, 5.51], "Al10": [0.93, 9.26, 4.8], "Al13": [1.39, 0.65, 0.99], "Al16": [5.05, 5.18, 4.01], "Al18": [6.72, 1.18, 0.96], "Al20": [7.56, 8.24, 2.51], "Al22": [2.14, 0.66, 9.84], "Al23": [8.64, 3.44, 0.46], "Al28": [5.73, 2.06, 3.57], "O29": [6.03, 9.6, 3.72], "O31": [2.86, 9.52, 7.17], "O34": [1.86, 7.74, 4.61], "O36": [2.19, 1.85, 1.86], "O38": [8.53, 6.08, 6.25], "O40": [7.19, 1.58, 4.3], "O43": [5.45, 10.5, 6.46], "O45": [3.14, 6.63, 7.05], "O47": [7.02, 8.18, 6.28], "O48": [1.29, 11.04, 8.4], "O50": [5.97, 7.59, 8.67], "O52": [1.36, 4.72, -0.12], "O53": [6.18, 5.82, 5.12], "O54": [2.09, 4.69, 8.75], "O56": [0.36, 9.45, 6.41], "O60": [9.42, 4.7, 2.67], "O65": [5.9, 10.89, 1.55], "O68": [-0.01, 2.89, 3.36], "O69": [3.71, 9.72, 2.16], "O70": [4.31, 0.49, 8.91], "O71": [3.5, 5.98, 4.3], "O73": [9.42, 0.45, 3.64], "O74": [4.64, 0.61, 3.66], "O75": [8.16, 1.95, 1.55], "O76": [6.45, 0.64, 10.54], "O77": [9.62, 4.93, 0.07], "O78": [10.28, 2.47, 0.63], "O80": [7.89, 7.45, 4.0], "O81": [7.07, 4.35, 0.59], "O85": [0.61, 0.92, 10.77], "O87": [8.46, 9.62, 2.03], "O88": [3.56, 4.03, 6.79], "O89": [7.63, 10.29, 5.31], "O91": [4.98, 3.39, 4.44], "O93": [10.52, 9.06, 3.5], "O95": [2.22, 4.67, 2.42], "Si101": [6.08, 9.42, 5.44], "Si102": [5.03, 10.4, 2.78], "Si103": [5.46, 1.48, 9.47], "Si104": [7.42, 6.81, 5.37], "Si105": [1.31, 9.58, 7.7], "Si106": [8.29, 0.6, 4.93], "Si111": [3.19, 9.66, 0.63], "O113": [4.76, 8.38, 5.3]}}], "notes_on_the_results": {"warnings": ["HSE06 often shares a hole between two O in silica, as at five of our six sites of Al there, where spin resonance finds it on one."]}}